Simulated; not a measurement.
{"formula": "Ga2GeTe", "space_group": "I-42d", "property": "point defect", "of": {"defect": "Te vacancy"}, "method": {"name": "r²SCAN+rVV10 supercell at one k-point, searched from several starting structures in PBEsol, corrected for its size, and set against HSE06's band edges", "program": "VASP 6.6.1, with our DFT code for the band edges and the permittivity, and pydefect 0.10.1 for the correction", "known_error": "Seven anion vacancies' levels were 0.6 eV from measured ones on average; formation energies were 0.5 eV off for Schottky and Frenkel pairs, nearly all in halides, and a like calculation of neutral oxygen vacancies was 0.8 eV off."}, "notes": ["Charges from +2 to −4 were calculated, in a supercell of 48 atoms whose images lie 11.1 Å apart. There, at one mean-value k-point, away from Γ, VASP relaxed 21 defect structures with PBEsol, and then, with r²SCAN+rVV10, the best at each charge that the defect held. A relaxation stops, often at its first step in the second functional, once it is predicted to gain under 4 meV more in the first or 8 meV in the second, and that gain is counted. One that runs out of steps may have up to 50 meV left. The size correction (after Kumagai and Oba) uses a static permittivity of 15.7 to 16.3 by axis.", "The remaining notes are on the crystal's structure and ground state.", "Without spin–orbit coupling, a narrow gap in r²SCAN+rVV10 of a compound of Sb, Te, Hg or Tl can be too wide as well as too narrow.", "With spin–orbit coupling a gap in r²SCAN+rVV10 is usually too narrow, so it needn't be nearer the real one than the gap without."], "caution": "Some of these results are doubtful; see the notes after them.", "values": {"host_band_gap_eV": 1.13, "stable_charges": null, "transition_levels": [{"charges": "+2/0", "above_valence_band_eV": 0.16, "below_conduction_band_eV": 0.97}, {"charges": "0/-2", "above_valence_band_eV": null, "below_conduction_band_eV": null}], "formation_energy_with_fermi_level_at_valence_band_top_eV": {"+2": 2.09, "+1": 2.37, "0": 2.41, "-1": 3.3, "-2": null}, "formation_energy_with_fermi_level_in_mid_gap_eV": null, "growth_for_these_energies": {"favours_the_defect": "most", "chemical_potentials_from_elements_at_0_K_eV": {"Te": -0.9}, "in_equilibrium_with": ["elemental Ga", "elemental Ge"]}, "opposite_growth": {"chemical_potentials_from_elements_at_0_K_eV": {"Te": -0.77}, "in_equilibrium_with": ["solid GaGeTe from the Materials Project", "solid GaTe from the Materials Project"], "adds_to_formation_energy_eV": 0.12}}, "structure": {"cell": {"a": 5.934, "c": 11.879}, "sites": [["Ga", "8d", 0.2056, 0.25, 0.125], ["Ge", "4a", 0, 0, 0], ["Te", "4b", 0, 0, 0.5]], "relaxed_in": "r²SCAN+rVV10", "starting_structure": "a calculated one from the Alexandria database"}, "ground_state": {"method": "r²SCAN+rVV10", "program": "our DFT code", "energy_above_hull_meV_per_atom": 0, "magnetic_order": "none"}, "notes_on_the_results": {"notes": ["Aligned by the mean electrostatic potential, HSE06's valence-band top lies 0.13 eV below r²SCAN+rVV10's, and its conduction-band bottom 0.23 eV above r²SCAN+rVV10's, whose gap is 0.77 eV with the supercell's settings. These values leave out spin–orbit coupling, which narrows the ground state's gap by 0.17 eV. Unless it is said below, a deep level stays put while those edges move, so its depth changes by that edge's shift.", "The level (+2/0) takes more than one electron at once (negative U), and there the charge +1 lies 0.12 eV higher.", "At a charge of +2, its 4 nearest Ga (at first 2.73 Å away) move about 0.35 Å outwards. At a charge of 0, its 4 nearest Ga (at first 2.73 Å away) move by up to 0.4 Å outwards and 0.7 Å inwards. At a charge of −3, with one unpaired electron and 40% of the atoms' spin on two Ge, one Ga atom nearby moves 3.0 Å, into the empty site, and then has 3 Ga at 2.42 to 2.45 Å. At a charge of −4, one Ga atom nearby moves 3.0 Å, into the empty site, and then has 3 Ga at 2.42 to 2.45 Å.", "At a charge of −2 it or the atoms near it can rearrange, but the best such structure that was found misses being stable by 0.22 eV where it comes nearest: its 4 nearest Ga (at first 2.73 Å away) move about 0.7 Å inwards.", "The following capture's numbers are only for information, and aren't settled, since the energy of one of its two charges isn't. At a charge of −2 the defect can capture an electron from the conduction-band bottom, which frees 0.62 eV. The atoms then rearrange, by 24.4 amu^½ Å in mass-weighted distance, and give 0.84 eV to phonons, which is more than that, so it gives off no light. An atom moves by 1.5 Å or more, so that distance is too long if a like site lies nearer. By the forces that set off that motion, the phonons' mean energy is 6 meV, and so the Huang–Rhys factor is 146. The two states' parabolas cross 0.01 eV up, which is the classical barrier to capture without light. Any error in HSE06's gap passes into these energies. This capture is at the level (−2/−3), 0.51 eV above the valence-band top and 0.62 eV below the conduction-band bottom. That isn't among the levels above, since the state at a charge of −2 misses being stable by 0.22 eV where it comes nearest. In that state, its 4 nearest Ga (at first 2.73 Å away) move about 0.7 Å inwards.", "That near the valence-band top, and at so high a charge, (+2/0) may not lie in the gap at all, given the error of the correction for the cell's size. At a charge of −3 or −4 the defect has more electrons than its kind usually holds. The extra electrons may be trapped on the host's atoms beside it, and no run shows whether they would be lower if trapped far away.", "The closed shell at a charge of −2 came out unstable beside a stable open one, from whose structure it wasn't started. So a lower form or spin of it may have been missed, and its energy and levels aren't settled. A charge more negative than −2 would be unusual for this defect, and isn't counted. That charge may be the lowest in mid-gap, so the energy there isn't settled. With the Fermi level at the conduction-band bottom, Ge on Te's site and a distant vacancy of Ge together cost 1.0 eV less, so there this vacancy may turn into such a pair. Whether a charge more negative than −2 is stable isn't known, since that turns on an energy that this method can't give.", "These numbers aren't settled, and are only for information. The charges that came out stable are +2, 0, −3 and −4. With the Fermi level at the valence-band top, the formation energy came out at 4.08 eV at a charge of −2, 4.59 eV at −3 and 5.58 eV at −4. Counted from the valence-band top, the runs put the level (0/−3) at 0.73 eV and the level (−3/−4) at 0.98 eV. In mid-gap the formation energy came out at 2.41 eV.", "At a charge of −3 and −4 it has in effect become Ga on Te's site beside a vacancy of Ga. No barrier to that change was calculated, so a plain vacancy may persist, with other levels. Only the nearest neighbours are listed, so longer bonds may be left out."]}, "run_times": {"this_property": ["Our DFT code, r²SCAN single point, 2 runs (8 atoms): 12 s (75 k-points) and 16 s (200 k-points) on 4 vCPUs (Intel Xeon).", "Our DFT code, r²SCAN single point with band energies, 3 runs (8 atoms): from 6 s (5×5×5 k-mesh, bands at 4 k-points) to 23 s (147 k-points, bands at 3 k-points) on 4 vCPUs, summing to 51 s.", "Our DFT code, HSE06 single point with band energies (8 atoms, 75 k-points, bands at 3 k-points): 58 s on 16 vCPUs (AMD EPYC).", "Our DFT code, r²SCAN DFPT Γ-point phonons, permittivity and Born charges with their ground state (8 atoms, 200 k-points, further k-points of its own for the field's response): 3.3 min on 4 vCPUs (AMD EPYC 9R45).", "pydefect, finite-size charge corrections, 26 runs: 2 to 3 s each on 4 vCPUs, summing to 59 s.", "Its runs, timed or not, include those on the perfect crystal, and any on an element, but not those behind its hull of competing phases."]}}